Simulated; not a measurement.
{"formula": "YRuBN", "space_group": "P4/nmm", "property": "electric field gradients and quadrupole couplings", "method": {"name": "r²SCAN", "program": "dft", "known_error": "In our tests on 74 crystals, 83 quadrupole couplings of various elements lay typically 10% from the measured ones, and within 25% four times in five, though small ones can be far off."}, "notes": ["The gradients are for atoms at rest. Vzz is the tensor's principal value of largest size. A coupling is the size of eQVzz/h, for the isotope's tabulated quadrupole moment Q (Stone, IAEA, INDC(NDS)-0833, 2021)."], "caution": "Some of these results are doubtful; see the notes after them.", "values": {"sites": {"Y": {"Vzz_1e21_V_per_m2": -8.62, "asymmetry": 0.0}, "Ru": {"Vzz_1e21_V_per_m2": 5.92, "asymmetry": 0.0, "isotope": "101Ru", "quadrupole_coupling_size_MHz": 65.8, "highest_NQR_line_MHz": 19.7}, "B": {"Vzz_1e21_V_per_m2": -1.12, "asymmetry": 0.0, "Vzz_axis": "along c (towards a neighbouring N)", "isotope": "11B", "quadrupole_coupling_size_MHz": 1.1, "highest_NQR_line_MHz": 0.549}, "N": {"Vzz_1e21_V_per_m2": -0.67, "asymmetry": 0.0, "isotope": "14N", "quadrupole_coupling_size_MHz": 0.329, "highest_NQR_line_MHz": 0.247}}}, "structure": {"origin_choice": 2, "cell": {"a": 3.61, "c": 7.735}, "sites": [["Y", "2c", 0.25, 0.25, 0.3393], ["Ru", "2a", 0.75, 0.25, 0], ["B", "2c", 0.25, 0.25, 0.8306], ["N", "2c", 0.25, 0.25, 0.6386]], "relaxed_in": "r²SCAN", "starting_structure": "a calculated one from the Alexandria database"}, "ground_state": {"method": "r²SCAN", "program": "dft", "energy_above_hull_meV_per_atom": 47, "magnetic_order": "none"}, "notes_on_the_results": {"notes": ["By Löwdin's projections, B's p orbital along the axis of Vzz holds 0.84 electrons, and the two across it 0.83 each on average. These counts move charge from anions to cations, so they compare only between sites with like neighbours, and to about 0.03 electron. In our tests an imbalance of under 0.2 electron followed the gradient poorly.", "At Y, Ru and N, a coarser mesh of k-points may change the gradient by up to a quarter, or by 0.04 × 10²¹ V/m² where it is small."]}, "run_times": {"this_property": ["r²SCAN single point with electric field gradients (8 atoms, 4,046 k-points): 9 s on 16 vCPUs (AMD EPYC).", "r²SCAN single point with electric field gradients (8 atoms, 1,960 k-points): 19 s on 4 vCPUs (AMD EPYC).", "r²SCAN single point (8 atoms, 968 k-points): 16 s on 4 vCPUs (AMD EPYC).", "Together these used 4.7 vCPU-minutes."]}}